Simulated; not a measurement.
{"formula": "BaAu6Sn2", "space_group": "P4/mmm", "property": "Mössbauer parameters", "of": {"nucleus": "119Sn"}, "method": {"name": "r²SCAN", "program": "dft", "known_error": "In our tests its isomer shifts missed 27 measured ones by 0.12 mm/s on average, and its splittings were typically a quarter off, and too large for tin(II)."}, "notes": ["The parameters are for atoms at rest. Velocities are for the γ ray of 23.87 keV. The splitting has the sign of eQVzz, for the excited level's tabulated quadrupole moment Q of −132 mb (Stone, IAEA, INDC(NDS)-0833, 2021).", "The isomer shift is against CaSnO₃ or SnO₂, from the density at the nucleus by a straight line that is fitted to the measured shifts of 27 sites. How well it ranks similar crystals hasn't been tested.", "Spin–orbit coupling is left out, which can move the gradients at and beside Au and Sn. In our tests it moved some heavy elements' by next to nothing, and Bi's in Bi₂Se₃ by over half."], "structure": {"cell": {"a": 4.859, "c": 8.659}, "sites": [["Ba", "1a", 0, 0, 0], ["Au", "1b", 0, 0, 0.5], ["Au", "1d", 0.5, 0.5, 0.5], ["Au", "4i", 0, 0.5, 0.3184], ["Sn", "2h", 0.5, 0.5, 0.1689]], "relaxed_in": "r²SCAN", "starting_structure": "a guess, made by putting other elements into a known structure and scaling its cell"}, "values": {"sites": {"Sn": {"isomer_shift_mm_per_s": 1.85, "quadrupole_splitting_mm_per_s": -0.64, "Vzz_1e21_V_per_m2": 7.7, "asymmetry": 0, "Vzz_axis": "along c (along its bonds to Au and Sn)"}}}, "ground_state": {"method": "r²SCAN", "program": "dft", "energy_above_hull_meV_per_atom": 52, "magnetic_order": "none"}, "notes_on_the_results": {"notes": ["By Löwdin's projections, Sn's valence shell holds 1.45 s and 2.99 p electrons, of which the p orbital along the axis of Vzz holds 0.91 electrons, and the two across it 1.04 each on average. These counts move charge from anions to cations, so they compare only between sites with like neighbours, and to about 0.03 electron. In our tests an imbalance of under 0.2 electron followed the gradient poorly. In a few test crystals an s electron was worth about +3.6 mm/s of shift, and a p electron −0.4."]}, "run_times": {"this_property": ["r²SCAN single point with electric field gradients (9 atoms, 1,960 k-points): 18 s on 16 vCPUs (AMD EPYC).", "r²SCAN single point with electric field gradients (9 atoms, 968 k-points): 28 s on 4 vCPUs (AMD EPYC).", "r²SCAN single point (9 atoms, 392 k-points): 20 s on 4 vCPUs (AMD EPYC).", "Together these used 8.0 vCPU-minutes."]}}